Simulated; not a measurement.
{"formula": "Y4OsBr4", "space_group": "C2/c", "property": "Bader charges", "method": {"name": "r²SCAN+rVV10, with Bader's analysis of the density", "program": "our DFT code", "known_error": "In our tests on over 100 crystals, our DFT code's and VASP's mean charges of an element differed by 0.01 e in the median, and by about 0.3 e at most, in perchlorates, where our DFT code's match a calculation with all the electrons."}, "notes": ["A Bader charge is not an oxidation state: in a salt it's usually smaller, and in an alloy it also counts how the atoms share the space.", "Our own script averages the atoms' charges, and gives any maximum of the density on a bond between two like atoms of a non-metal or metalloid to those atoms.", "The values leave out spin–orbit coupling.", "The remaining notes are on the crystal's structure and ground state.", "With spin–orbit coupling a gap in r²SCAN+rVV10 is usually too narrow, so it needn't be nearer the real one than the gap without."], "caution": "The crystal's structure or ground state is in some doubt; see the notes after the results.", "values": {"mean_charges_e": {"Y": 1.64, "Os": -3.28, "Br": -0.81}, "mean_basin_volumes_Å3": {"Y": 17.2, "Os": 38.2, "Br": 35.1}}, "structure": {"cell": {"a": 12.519, "b": 12.398, "c": 6.568, "beta": 90.88}, "sites": [["Y", "8f", 0.0764, 0.1763, 0.4899], ["Y", "8f", 0.1751, 0.0763, 0.0101], ["Os", "4e", 0, 0.9945, 0.25], ["Br", "8f", 0.1184, 0.3045, 0.0947], ["Br", "8f", 0.1933, 0.388, 0.5964]], "relaxed_in": "r²SCAN+rVV10", "starting_structure": "a calculated one from the Materials Project"}, "ground_state": {"method": "r²SCAN+rVV10", "program": "our DFT code", "energy_above_hull_meV_per_atom": 0, "magnetic_order": "none"}, "notes_on_the_results": {"notes": ["The basins leave out 3% of the cell, where the density is under 0.001 electrons per bohr³.", "The remaining notes are on the crystal's structure and ground state.", "At its size, the gap in r²SCAN+rVV10 is typically 20 to 40% too narrow, by our tests, and can be under half the real one."]}, "run_times": {"this_property": ["Our DFT code, r²SCAN+rVV10 single point with Bader charges (18 atoms, 72 k-points): 19 s on 16 vCPUs (AMD EPYC)."]}}